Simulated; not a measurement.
{"formula": "Al2W3O12", "space_group": "Pbcn", "property": "the elastic constants, and the bulk, shear and Young's moduli", "method": {"name": "small strains, starting from the crystal as relaxed in rev-vdW-DF2", "program": "VASP 6.6.1", "run_in": "rev-vdW-DF2", "as_run": ["VASP strained the relaxed crystal, in rev-vdW-DF2."], "in_general": "The cell is strained slightly along each independent direction, its atoms are relaxed, and the elastic constants are read from the stresses, in the ground state's own method and magnetic order. The moduli are Hill's means for a dense polycrystal at 0 K. They say how a perfect crystal gives at first, and nothing of when it yields or breaks. Our DFT code, VASP or ABINIT gives the forces and stresses, and our own scripts fit the constants to them. Outside our DFT code they also relax the atoms, and they correct VASP's stress for its cutoff."}, "notes": ["VASP strained the relaxed crystal, in rev-vdW-DF2."], "caution": "Some of these results are doubtful; see the notes after them.", "values": {"bulk_modulus_in_GPa": null, "shear_modulus_in_GPa": null, "Young's_modulus_in_GPa": null}, "structure": {"cell": {"a": 12.637, "b": 9.122, "c": 9.202}, "sites": [["Al", "8d", 0.1201, 0.2503, 0.0353], ["W", "4c", 0, 0.5238, 0.25], ["W", "8d", 0.1448, 0.1016, 0.3795], ["O", "8d", 0.0199, 0.1798, 0.424], ["O", "8d", 0.0629, 0.3657, 0.8839], ["O", "8d", 0.0975, 0.4092, 0.1673], ["O", "8d", 0.1399, 0.0921, 0.9058], ["O", "8d", 0.1723, 0.1356, 0.192], ["O", "8d", 0.2438, 0.1807, 0.4931]], "relaxed_in": "rev-vdW-DF2", "starting_structure": "a calculated one from the Materials Project"}, "notes_on_the_results": {"notes": ["Stiffness: a strain of about 1% moves atoms by up to 0.21 Å, too far for the stresses to be taken as linear in it, so there are no reliable elastic constants. The crystal is very soft along that motion, or unstable. Atoms of the site O3 move furthest, one of them roughly along [10−1], under the strain ε₃ = −1%, ε₆ = +1.5% (x along a and y in the plane of a and b).", "A linear fit to the stresses all the same gives, in GPa, C₁₁ = 77.9, C₁₂ = 12.7, C₁₃ = 7.6, C₂₂ = 132, C₂₃ = 33.0, C₃₃ = 114, C₄₄ = 48.8, C₅₅ = 32.8, C₆₆ = 24.8 (atoms relaxed under strains of about 1%, x along a and y in the plane of a and b). Hill's mean of those gives a bulk modulus of 45.9 GPa and a shear modulus of 37.9 GPa. These numbers may be far off, and don't count as results."]}, "run_times": {"this_calculation": ["The learned potential PET-OMat, finite-difference Hessian to precondition DFT's relaxation, 6 runs (68 atoms): 29 to 30 s each on 4 vCPUs (AMD EPYC), summing to 2.9 min.", "VASP, rev-vdW-DF2 relaxation in a fixed cell for the elastic constants, 6 runs (68 atoms, 24 k-points): from 89 min (7 steps) to 6.7 h (23 steps) on 32 vCPUs (AMD EPYC), summing to 18 h.", "Together these used 582 vCPU-hours."]}}